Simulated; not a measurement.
{"formula": "Ba3CaPb2O6", "space_group": "P-3m1", "property": "orbital make-up of the electronic states", "method": {"name": "r²SCAN, with Löwdin's projections of the states", "program": "our DFT code", "known_error": "In our tests on 61 crystals, our DFT code and VASP agreed within 0.05 eV on a centre and 1 point on a share nine times in ten, but another choice of orbitals often changes a share by 10 to 60% of itself, and typically moves a centre by 0.1 eV, or by 0.3 for an early metal's d and 0.7 for a metal's p."}, "notes": ["Our DFT code projects the states on free atoms' orbitals, made orthogonal by Löwdin's method, and our own script averages over energy, so counts and shares are approximate.", "A shell's centre is the mean energy of the middle 80% of its filled states, over all its element's atoms, and its marks are the means around their 10% and 90% points. Its count includes its share of the bonds, so a formally empty shell has one too.", "What a shell has below the lowest energy that is counted, as in the 2s bands of N, O and F, is left out, so its count can be short.", "Energies are from the valence-band top, and states are counted down to −12 eV, or −17 for Ba 5p and Pb 6s. A shell may have gaps between its marks, so its centre is a mean and needn't be a level. Weight in a distant band can pull a mark far out, and the centre too.", "The shares of the highest filled and the lowest empty state are means over any states that are degenerate with them. Those within 0.3 eV can differ, since a flatter band nearby can outweigh that state.", "The rest of the states lies in shells that aren't named, such as most elements' outer s, or in no orbital, as between the atoms. Most metals' empty p shells aren't projected on, so their neighbours' counts and shares take in part of that weight.", "The empty d shells of Ba and Ca are projected on for the shares, and not for the counts.", "The d shells of Ba and Ca are wide enough to take in part of the neighbours' states, so their weight in the filled states can be too high.", "These states are calculated without spin–orbit coupling, which would split Ba 5p and Pb 6p.", "The remaining notes are on the crystal's structure and ground state.", "The gap in r²SCAN is typically 20 to 30% too narrow, by our tests."], "values": {"filled_shells": {"Ba 5p": {"electrons_per_atom": 5.9, "centre_eV": -11.33, "lower_mark_eV": -11.6, "upper_mark_eV": -10.9}, "Pb 6s": {"electrons_per_atom": 1.5, "centre_eV": -6.05, "lower_mark_eV": -7.0, "upper_mark_eV": -0.7}, "Pb 6p": {"electrons_per_atom": 1.5, "centre_eV": -2.0, "lower_mark_eV": -4.5, "upper_mark_eV": -0.4}, "O 2p": {"electrons_per_atom": 5.2, "centre_eV": -1.31, "lower_mark_eV": -3.0, "upper_mark_eV": -0.4}}, "shares_within_0.3_eV_of_the_valence_band_top_percent": {"O 2p": 73, "Pb 6p": 10, "Pb 6s": 7, "Ba 5d": 4, "Ca 3d": 1, "the rest": 4}, "shares_within_0.3_eV_of_the_conduction_band_bottom_percent": {"Pb 6p": 37, "Ba 5d": 26, "O 2p": 19, "Ca 3d": 1, "Pb 6s": 1, "the rest": 16}, "shares_of_the_highest_filled_state_percent": {"O 2p": 54, "Pb 6p": 21, "Pb 6s": 13, "Ba 5d": 7, "the rest": 4}, "shares_of_the_lowest_empty_state_percent": {"Pb 6p": 39, "Ba 5d": 25, "O 2p": 16, "Ca 3d": 1, "the rest": 18}}, "structure": {"cell": {"a": 6.219, "c": 7.011}, "sites": [["Ba", "1a", 0, 0, 0], ["Ba", "2d", "1/3", "2/3", 0.3925], ["Ca", "1b", 0, 0, 0.5], ["Pb", "2d", "1/3", "2/3", 0.874], ["O", "6i", 0.1709, 0.8291, 0.6978]], "relaxed_in": "r²SCAN", "starting_structure": "a calculated one from the Alexandria database"}, "ground_state": {"method": "r²SCAN", "program": "our DFT code", "energy_above_hull_meV_per_atom": 18, "magnetic_order": "none"}, "notes_on_the_results": {"notes": ["The highest energy at which Ba 5p holds most of the states is −10.86 eV, and the next band begins 3.55 eV above that."]}, "run_times": {"this_property": ["Our DFT code, r²SCAN single point with density of states, 2 runs (12 atoms, 100 k-points, 968-point k-mesh for the density of states): 16 to 17 s each on 16 vCPUs.", "Of these, the runs added for the analysis of the shells (methods run: r²SCAN) used 4.5 vCPU-minutes.", "Of these, the runs added for the analysis of the band edges (methods run: r²SCAN) used 4.3 vCPU-minutes.", "A calculation may also rest on runs that weren't added for it."]}}